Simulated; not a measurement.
{"formula": "Sr8Ca3", "space_group": "C2/m", "property": "Bader charges", "method": {"name": "r²SCAN, with Bader's analysis of the density", "program": "our DFT code", "known_error": "In our tests on over 100 crystals, our DFT code's and VASP's mean charges of an element differed by 0.01 e in the median, and by about 0.3 e at most, in perchlorates, where our DFT code's match a calculation with all the electrons."}, "notes": ["Sites are numbered by element in the order of the structure's list, and are given only where an element's atoms differ by 0.05 e or more.", "A Bader charge is not an oxidation state: in a salt it's usually smaller, and in an alloy it also counts how the atoms share the space.", "Our own script averages the atoms' charges, and gives any maximum of the density on a bond between two like atoms of a non-metal or metalloid to those atoms.", "Electrons between the atoms, as in an electride, count as an atom's unless the density has a maximum there."], "caution": "The crystal's structure or ground state is in some doubt; see the notes after the results.", "structure": {"cell": {"a": 13.349, "b": 5.924, "c": 15.234, "beta": 105.23}, "sites": [["Sr", "4i", 0.1814, 0, 0.2735], ["Sr", "4i", 0.2732, 0, 0.9089], ["Sr", "4i", 0.366, 0, 0.5448], ["Sr", "4i", 0.4539, 0, 0.1828], ["Ca", "2a", 0, 0, 0], ["Ca", "4i", 0.0907, 0, 0.6333]], "relaxed_in": "r²SCAN", "starting_structure": "a calculated one from the Alexandria database"}, "values": {"mean_charges_e": {"Sr": 0.46, "Ca": -1.22}, "charges_of_unlike_sites_e": {"Sr1": 0.5, "Sr2": 0.53, "Sr3": 0.53, "Sr4": 0.27, "Ca1": -1.32, "Ca2": -1.17}, "mean_basin_volumes_Å3": {"Sr": 44.1, "Ca": 76.2}}, "ground_state": {"method": "r²SCAN", "program": "our DFT code", "energy_above_hull_meV_per_atom": 24, "magnetic_order": "ferromagnetic", "kind_of_order_is_decided_in_this_method": false}, "notes_on_the_results": {"notes": ["The remaining notes are on the crystal's structure and ground state.", "The magnetic order is undecided, since the lowest states are too close to rank with confidence. DFT often gives a metal weak moments that the real one lacks, so this one's may not be real."]}, "run_times": {"this_property": ["Our DFT code, r²SCAN single point with Bader charges (11 atoms, 180 k-points, spin-polarised): 2.0 min on 16 vCPUs (AMD EPYC)."]}}